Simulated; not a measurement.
{"film": "amorphous In–Ga–Zn oxide (In:Ga:Zn = 4:2:3)", "defect": "one H in an oxygen vacancy", "method": "Plane-wave PAW DFT in VASP 6.6.1, with the potentials In_d, Ga_d_GW, Zn, O and H, at 450 eV, in a periodic amorphous cell of about 72 metal atoms, made self-consistent at the one k-point (¼, ¼, ¼). Each run begins with a rough one in PBEsol, which in a charged cell gives a BRMIX warning, as it starts from neutral atoms. Every run is a single point at a structure that r²SCAN relaxed in our DFT code, in a cell that a learned potential had quenched. A defect's structure is a minimum from a search about one site. It needn't be the lowest there, nor its charge the stable one. The cell has one defect for about 100 O, and a uniform background cancels any charge. Its O are matched to the perfect film's by the least movement, which also names any vacant site, and a distance from the defect is from the nearest of that site and its H. r²SCAN and LAK are meta-GGAs, and HSE06 is a screened hybrid. A quadrupole coupling, as NMR sees it, is C_Q = eQV_zz/h, where V_zz is the largest principal value in size of the electric field gradient at the nucleus, with the atoms at rest and no spin. η is that tensor's asymmetry, from 0 to 1, and near 1 the sign of C_Q means little. Q is 2.85783 for ²H, −25.58 for ¹⁷O, 772 for ¹¹⁵In, 107 for ⁷¹Ga and 122 for ⁶⁷Zn, in mb (Pyykkö, Mol. Phys. 116, 1328, 2018), the last good to 8%. The cores are frozen, so their polarisation is left out. The atoms described are any H, any hydroxyl's O, the nearest metal to any H on metal and, where electrons are trapped, the nearby metal or pair of metals whose spheres gain most s electrons in r²SCAN. Beside an H, those must also match the metals that hold the electrons in our DFT code. If that leaves no O or no metal, the most changed one is added, which is that within 4 Å whose 1s level the defect moves most, up or down. In, Ga and Zn count as bonded to O within 2.65, 2.35 and 2.5 Å, and to H within 2.45, 2.2 and 2.25, and H to O within 1.3.", "film's_making": "The film is modelled by 6 cubic, periodic and stoichiometric cells of 168 atoms, with no surface and no hydrogen of their own. A learned potential cooled each from a melt, at 10 K/ps from 1,900 to 700 K, at no pressure. 2 more of this film's cells were dropped for beginning to crystallise. r²SCAN relaxed the cells to zero pressure, though a cube keeps a shear stress of about 1 GPa, and aged them: it put a vacancy (neutral, and +2) or a proton at each O, or a hydride beside each metal atom, relaxed, undid that and relaxed again, and kept any form that was over 0.04 eV lower with no O–O or metal–metal bond. A wider search can still find lower ones. A sputtered or ALD film isn't made so, and its structure may differ.", "known_errors": "Against PySCF's r²SCAN with all electrons in 11 small molecules, the gradients at In, Ga and Zn were on average 10 to 12% too small with the usual potentials, and 2 to 4% with semicore ones, which free the next s and p shells. With either they were about 4% too small at O, and 3% too large at H. In four cells of amorphous InGaZnO₄, semicore potentials raised In's by 10%, Ga's by 9% and Zn's by 4%. No value here is corrected for that. In five defects' cells with the usual potentials, a cutoff of 600 eV or four k-points moved an element's in r²SCAN by under 1% on average. No larger cell was tried, and no second code has repeated a film.", "lab_check": "Against seven measured couplings of Zn, Ga and O in crystalline oxides and hydroxides, r²SCAN's median miss was 20%, which misses our bar of 15%, LAK's 20% and HSE06's 18%. r²SCAN's were 20 to 26% too small at three Ga, 43% at the one Zn, and up to 17% too large at three O. With semicore potentials, which we tried afterwards, its median miss was 18%. We found none at In or H, or in a film.", "series": "Quadrupole couplings: single H atoms in oxygen vacancies in amorphous In–Ga–Zn oxide (In:Ga:Zn = 4:2:3)", "cell": {"name": "cell 6, site 86", "atoms_with_no_defect": "In32 Ga16 Zn24 O96", "side_Å": 13.03, "film's_density_g/cm³": 6.04}, "charge": "−1", "hydrogen_is": "H on metal", "metals_about_the_vacant_site_in_the_perfect_film": "InGaZn", "atoms_within_4_Å_of_the_defect_or_described_below,_by_their_numbers_in_this_cell,_xyz_in_Å": "the vacant site: 0.05 0.22 0.20; H 167: 0.00 0.00 0.00; Ga 47: -1.13 -1.06 -0.15; Zn 53: -0.84 2.07 -1.22; In 9: 0.89 0.51 2.61; O 157: -1.89 2.22 0.46; O 85: -1.21 0.09 2.75; O 126: -0.95 -2.67 0.76; O 144: -1.94 -1.42 -1.74; Zn 62: 1.87 2.55 0.50; O 76: -2.79 -0.83 0.79; O 146: 1.77 -1.44 2.15; O 159: 0.31 1.44 -2.74; O 100: 2.72 0.99 1.63; O 123: 0.75 2.70 2.10; O 120: 3.01 -1.21 -0.58; O 137: 0.61 3.35 -0.78; In 25: -3.07 1.04 1.63; Ga 37: 3.27 -0.85 1.21; Zn 58: -1.78 -1.84 2.50; O 141: -2.45 1.61 -2.11; Zn 61: -0.97 3.50 1.49; O 81: 3.04 2.09 -0.96; Zn 64: 3.46 0.28 -1.65; In 18: 0.79 -3.34 1.75; In 24: -0.68 -2.53 -3.16", "about_this_form": ["In r²SCAN this form's highest filled level lies over the conduction edge or within 0.3 eV of it, so in a larger cell the band may take its electrons.", "Its H is bonded as at charge +1, and metals nearby trap the two further electrons. Except in Ga-rich films with no In, such forms nearly always lie over their site's form at +1 in HSE06, even with the Fermi level at the conduction edge."], "nuclei": [{"nucleus": "²H of atom 167", "is": "an H on metal", "neighbours_(and_how_many_O_each_metal_has)": "Ga at 1.56 Å (3 O); nearest O at 2.94 and 2.96 Å", "C_Q_MHz": {"r²SCAN": 0.077, "LAK": 0.081, "HSE06": 0.078}, "η": {"r²SCAN": 0.07, "LAK": 0.08, "HSE06": 0.08}}, {"nucleus": "¹⁷O of atom 141", "is": "the most changed O within 4 Å", "neighbours_(and_how_many_O_each_metal_has)": "Ga at 1.79 Å (4 O), Zn at 1.90 Å (4 O), Zn at 1.90 Å (4 O)", "from_the_defect_Å": 3.62, "in_the_perfect_film": "Ga at 1.83 Å (5 O), Zn at 1.89 Å (4 O), Zn at 1.92 Å (5 O)", "moved_from_there_Å": 0.27, "in_the_perfect_film_in_r²SCAN": {"C_Q_MHz": 3.58, "η": 0.38}, "C_Q_MHz": {"r²SCAN": 4.08, "LAK": 3.77, "HSE06": 4.28}, "η": {"r²SCAN": 0.42, "LAK": 0.44, "HSE06": 0.44}}, {"nucleus": "⁷¹Ga of atom 47", "is": "the nearest metal to an H on metal", "neighbours": "O at 1.82, 1.86 and 1.93 Å; H at 1.56 Å; nearest metal Zn at 2.84 Å", "from_the_defect_Å": 1.56, "in_the_perfect_film": "O at 1.83, 1.83, 1.87 and 1.92 Å; nearest metal Zn at 2.92 Å", "moved_from_there_Å": 0.2, "in_the_perfect_film_in_r²SCAN": {"C_Q_MHz": 20.2, "η": 0.6}, "C_Q_MHz": {"r²SCAN": 27.3, "LAK": 27.3, "HSE06": 28.2}, "η": {"r²SCAN": 0.92, "LAK": 0.9, "HSE06": 0.91}}, {"nucleus": "¹¹⁵In of atom 24", "is": "a metal with a share of the trapped electrons", "neighbours": "O at 2.13, 2.20, 2.20 and 2.52 Å; nearest metal In at 2.96 Å", "from_the_defect_Å": 4.1, "in_the_perfect_film": "O at 2.05, 2.09, 2.11, 2.13 and 2.25 Å; nearest metal Zn at 3.14 Å", "moved_from_there_Å": 0.74, "s_electrons_gained_in_r²SCAN": 0.17, "in_the_perfect_film_in_r²SCAN": {"C_Q_MHz": 139, "η": 0.4}, "C_Q_MHz": {"r²SCAN": -203, "LAK": -217, "HSE06": -226}, "η": {"r²SCAN": 0.57, "LAK": 0.53, "HSE06": 0.52}}], "other_atoms_within_4_Å": {"columns": "the atom (and its neighbours), its distance from the defect in Å, C_Q in MHz in the perfect film in r²SCAN, the same here in r²SCAN, LAK and HSE06, and η here in r²SCAN", "rows": ["Zn 53 (4 O, was 5 O) 2.50 -16.7 48.0 48.9 48.4 0.21", "In 9 (5 O, was 6 O) 2.57 114 -186 -183 -197 0.64", "O 157 (InZn2, was InGaZn2) 2.81 3.83 3.85 3.54 4.03 0.79", "O 85 (In3Zn) 2.85 -1.25 -2.01 -1.91 -2.10 0.50", "O 126 (In2GaZn) 2.94 -2.00 -1.99 -1.95 2.08 0.97", "O 144 (In2GaZn, was InGaZn) 2.97 4.55 2.59 2.38 2.67 0.85", "Zn 62 (4 O) 2.98 51.8 53.8 54.8 54.0 0.26", "O 76 (In2GaZn) 3.02 4.30 2.79 2.64 2.97 0.31", "O 146 (In2Ga) 3.09 3.40 4.72 4.31 4.99 0.03", "O 159 (InGaZn) 3.11 4.42 4.34 4.07 4.56 0.53", "O 100 (In2GaZn) 3.13 3.33 -2.54 -2.40 -2.71 0.80", "O 123 (In2Zn2) 3.21 -2.49 -2.48 -2.35 -2.69 0.19", "O 120 (Ga2Zn) 3.30 4.81 4.49 4.15 4.69 0.37", "O 137 (InZn3) 3.33 -1.16 1.02 1.03 0.96 0.61", "In 25 (5 O) 3.53 -142 -182 -180 -192 0.85", "Ga 37 (5 O) 3.54 16.9 21.7 21.8 22.4 0.33", "Zn 58 (5 O) 3.58 -13.4 -12.6 -12.9 -13.1 0.91", "Zn 61 (4 O) 3.68 24.7 25.8 26.3 26.2 0.43", "O 81 (InZn3) 3.71 -1.84 -1.87 -1.85 -1.83 0.89", "Zn 64 (4 O) 3.84 19.6 20.2 20.7 20.8 0.20", "In 18 (6 O) 3.86 110 124 122 130 0.61"]}, "run_times": ["r²SCAN ground state, with core levels and field gradients, in VASP, 2 runs (168 atoms): 496 to 727 s each on 16 vCPUs (AMD EPYC, Intel Xeon).", "LAK ground state, with core levels and field gradients, in VASP (168 atoms): 750 s on 16 vCPUs (Intel Xeon).", "HSE06 ground state, with core levels and field gradients, in VASP (168 atoms): 3,474 s on 16 vCPUs (Intel Xeon)."]}